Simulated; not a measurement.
{"formula": "Mn2Ru", "space_group": "Cmcm", "property": "optical response and colour of a metal", "method": {"name": "r²SCAN", "program": "dft", "known_error": "In our tests on 21 metals, its reflectance near 633 nm missed the measured one by 4 percentage points in the median, but by 19 to 28 in copper, TiN and AuAl₂, and in an earlier test by 38 in VN."}, "notes": ["The spectrum is that of independent particles, without local fields or spin–orbit coupling. The free electrons' damping isn't calculated, but taken as 0.1 eV. The transitions between bands are smeared by 0.1 eV, and their lifetimes, which would smooth peaks and dips, are left out.", "A reflectance is a flat surface's at normal incidence, and the colour is that of its mirror reflection in daylight. They and ε are means over polarisations. The film is free-standing and has that mean ε, and the sunlight is AM1.5G. The sphere is far smaller than the wavelength, and a value for a range is a mean over photon energy. The dip is the lowest clear local minimum from 390 to 750 nm, and its place is only rough.", "These are the figures of the magnetic order that is given, and can change much with that order. The plasma energy and colour can be far off if the moments are false.", "The lowest plasmon is taken as the first energy at which ε₁ rises through zero with an ε₂ under 2, or under 5 if that zero is sharp.", "The remaining notes are on the crystal's structure and ground state.", "r²SCAN can give a metal moments that are too large, or that the real one lacks, and can choose the wrong order.", "r²SCAN's large moments on Mn made several metals' volumes over 5% too large in our tests."], "caution": "The crystal's structure or ground state is in some doubt; see the notes after the results.", "values": {"unscreened_plasma_energy_of_free_electrons_eV": 3.34, "least_unscreened_plasma_energy_over_polarisations_eV": 2.62, "polarisation_of_plasmon_and_onset": "along c", "lowest_plasmon_eV": null, "interband_onset_eV": null, "reflectance_percent": {"450 nm": 56, "550 nm": 58, "633 nm": 59, "650 nm": 59}, "permittivity_at_633_nm": {"ε1": 3.3, "ε2": 30}, "dip_in_reflectance": {"wavelength_nm": 420, "reflectance_percent": 55}, "interband_ε2": {"0.5 eV": 66, "0.75 eV": 47, "1 eV": 44, "1.25 eV": 40, "1.5 eV": 34, "2 eV": 30, "3 eV": 21, "5 eV": 8.5}, "colour_CIELAB": {"L*": 81, "a*": 0, "b*": 1, "C*": 1}, "sunlight_absorbed_by_an_opaque_piece_percent": 39, "daylight_through_a_10_nm_film_percent": 15, "width_of_hyperbolic_range_eV": 0.0, "absorption_of_a_small_sphere_in_water_um2_per_um3": {"400 to 700 nm": 11, "700 to 1350 nm": 3.7}, "mean_interband_ε2_from_800_to_2500_nm": 45}, "structure": {"cell": {"a": 3.272, "b": 12.032, "c": 4.19}, "sites": [["Mn", "4c", 0, 0.0791, 0.25], ["Mn", "4c", 0, 0.7466, 0.25], ["Ru", "4c", 0, 0.409, 0.25]], "relaxed_in": "r²SCAN", "starting_structure": "a calculated one from the Alexandria database"}, "ground_state": {"method": "r²SCAN", "program": "dft", "energy_above_hull_meV_per_atom": 15, "magnetic_order": "ferrimagnetic"}, "notes_on_the_results": {"notes": ["The free electrons' plasma energy is 3.34 eV (3.2 along a, 2.6 along b and 4.1 along c). The plasmon is given for light polarised along c, where the crystal conducts best. That polarisation's ε₁ first rises through zero at 0.94 eV, but with an ε₂ of 36 that is too damped to count as a plasmon. That polarisation has no plasmon up to 24 eV.", "For light polarised along c, the ε₂ of the transitions between bands is already over 1 at 0.3 eV, the lowest energy that is looked at, so no onset is given.", "At 633 nm, by axis, ε is −4.2 + 31i along a, 10 + 35i along b and 3.9 + 25i along c. Depending on the polarisation, it reflects 63% along a, 59% along b and 55% along c, a contrast of 8 points.", "The absorption of a small sphere of it in water has no strong, clear peak between 0.5 and 5 eV, but rises to 59 μm² per μm³ by 5 eV. The sphere's plasmon needs ε₁ near −3.5 and a small ε₂.", "From 1.12 eV to 3.13 eV, ε₁ is negative for one polarisation and positive for another, and that is the widest of several such stretches. But to count as hyperbolic it has to be larger in size than ε₂ in both, and no such range is 0.05 eV wide. Within that stretch it comes nearest at 2.08 eV, where ε is −5.2 + 27i along a, 8.8 + 35i along b and 1.6 + 25i along c.", "The remaining notes are on the crystal's structure and ground state.", "The crystal's relaxation moved far from the starting structure.", "Its opposed Mn moments are equal, as in an antiferromagnet, and it counts as ferrimagnetic only because no symmetry relates their sites."]}, "run_times": {"this_property": ["r²SCAN single point with independent-particle optics (6 atoms, 1,050 k-points, 525-point k-mesh for the optics, 105 bands, k·p interpolation between the k-points, spin-polarised): 4.0 min on 4 vCPUs (Intel Xeon)."]}}